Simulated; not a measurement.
{"formula": "KSrBO3", "space_group": "P6_3/mmc", "property": "refractive index and optical absorption", "method": {"name": "r²SCAN by independent particles, moved to HSE06's gap, without excitons, local fields, phonons or spin–orbit coupling", "program": "dft", "known_error": "In our tests on 54 crystals with direct gaps over 1.2 eV, it missed the refractive index measured below the gap by 3% on average, while Abbe numbers were about a quarter too high, and absorption near the edge was often only half the measured."}, "notes": ["The remaining notes are on the crystal's structure and ground state.", "The gap in r²SCAN is typically 20 to 30% too narrow, by our tests."], "values": {"refractive_index_at_long_wavelengths": 1.62, "electronic_permittivity": 2.61, "refractive_index_at_589_nm": 1.63, "refractive_index_at_589_nm_by_polarisation": {"across c": 1.64, "along c": 1.62}, "birefringence_at_long_wavelengths": 0.015, "birefringence_at_589_nm": 0.015, "abbe_number": 60, "onset_of_direct_absorption_at_1_per_μm_eV": 5.79, "onset_above_band_gap_eV": 1.25, "onset_of_direct_absorption_at_10_per_μm_eV": 7.68, "direct_absorption_at_589_nm_per_μm": 0, "efficiency_of_an_ideal_solar_cell_0.5_μm_thick_by_direct_absorption_percent": 0.0}, "structure": {"cell": {"a": 5.619, "c": 6.705}, "sites": [["K", "2c", "1/3", "2/3", 0.25], ["Sr", "2a", 0, 0, 0], ["B", "2d", "1/3", "2/3", 0.75], ["O", "6h", 0.8091, 0.6182, 0.25]], "relaxed_in": "r²SCAN", "starting_structure": "a calculated one from the Alexandria database"}, "ground_state": {"method": "r²SCAN", "program": "dft", "energy_above_hull_meV_per_atom": 17, "magnetic_order": "none"}, "notes_on_the_results": {"notes": ["Every transition is moved up by 1.08 eV, which makes the least direct gap 4.54 eV, as in HSE06. That is also its band gap.", "The transition across r²SCAN's least direct gap, at Γ, is forbidden or nearly so: its Kane energy 2|p|²/m is under 0.01 eV. The first transition at that point whose mean Kane energy is 1 eV or more lies 1.18 eV higher.", "Direct absorption that is under 1 per μm, but can still matter in a thick piece, begins at the least direct gap of 4.54 eV.", "Some polarisation reaches 1 per μm at 5.75 eV, and at 6.40 eV all of them do, a spread of 0.65 eV. By axis, it is first reached at 5.75 eV across c and 6.40 eV along c.", "Up to 12 eV, the mean ε₂, smoothed by 0.1 eV, has a peak of 4.5 at 9.8 eV.", "The onsets share the error of HSE06's gap. In our tests on crystals other than halides to which it gave 4 to 6 eV, HSE06 missed 14 measured band gaps by 0.4 eV on average, nearly always too narrow, and 28 edges of absorption by as much, either way."]}, "run_times": {"this_property": ["HSE06 single point with band energies (12 atoms, 48 k-points, bands at 1 k-point): 10 s on 16 vCPUs (AMD EPYC).", "r²SCAN single point with independent-particle optics (12 atoms, 5×5×5 k-mesh, 89 bands, k·p interpolation between the k-points): 25 s on 4 vCPUs (AMD EPYC).", "r²SCAN single point with independent-particle optics (12 atoms, 5×5×5 k-mesh, 1 k-point for the optics, 30 empty bands): 8 s on 4 vCPUs (AMD EPYC).", "Together these used 4.9 vCPU-minutes."]}}